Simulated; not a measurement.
{"subject": "Diffusion of one Ir adatom on Ru(10-10)", "series": ["Adatoms on Ru(10-10), in which the adatom changes", "Ir adatoms on metals' hcp (10-10) faces, in which the substrate's metal changes"], "substrate": "The cell has Ru₆₄ and one adatom, in 10.76 × 8.49 Å at 90°, and is 23.3 Å high. It was cut from the hcp crystal (a = 2.691 Å in PBEsol, and r²SCAN+rVV10's c/a of 1.577), with close-packed rows along x, and its lowest 24 atoms are held. The clean slab was relaxed in each semilocal method, also from one random shake, which found nothing lower by over 0.02 eV. No other reconstruction was tried, whatever the real face does.", "method": {"PBEsol": "Plane-wave PAW in the DFT code, with a cutoff of 420 eV (the middle of a smooth one), 3 × 4 k-points shifted off Γ, Gaussian smearing of 0.15 eV extrapolated to zero, and a dipole correction. Sites and saddles were run without spin, unless a test of each found a lower magnetic state. Each site and saddle is converged to 0.03 eV/Å on DFT's own forces, and each saddle's DFT curvature along its path is negative or nearly zero, unless a doubt says otherwise. Forces had an SCF tolerance of 1e-6 eV an atom, which is looser than the default. Each energy had the default, and the program's search for lower electronic states. In a magnetic slab that search keeps the order of the slab's moments.", "r²SCAN+rVV10": "Converged in the same way at its own lattice constant (+0.2%), with a cutoff of 570 eV. Its points began at PBEsol's, and it had no search of its own for other sites or paths.", "RPBE": "Converged in the same way at its own lattice constant (+1.6%), with a cutoff of 420 eV. Its points began at PBEsol's, and it had no search of its own for other sites or paths.", "search": "The learned potential PET-MAD-S v1.6.0, corrected to this case's 23 PBEsol points, proposed the structures. From 10 unlike places it found 1 site and traced 2 paths between sites, and 1 exchange with one surface atom, of which DFT followed the lowest if it came within about 0.6 eV of the hops. Every energy here is DFT's, but which sites a saddle joins, and the stability of each point in other directions, rest on that corrected potential.", "left_out": "The energies have no zero-point or thermal part, and no spin–orbit coupling. The cell is neutral, and the surface has no defects but those named."}, "known_errors": ["Against 87 measured barriers on flat faces, mostly of metals, r²SCAN+rVV10's median error is 26% (0.08 eV), more often too high than too low, which misses our mark of 20%. Between cases that share an adatom or a substrate and differ by over 0.1 eV, it has the right order in 169 of 186 pairs, with a mean error of 47% of the mean difference. The measurements have errors too, and those of different laboratories sometimes differ severalfold. On the 67 that all three have, the median errors are 25% in r²SCAN+rVV10, 26% in PBEsol and 19% in RPBE.", "Against 26 measured adsorption energies of metal atoms, nearly all on metals, r²SCAN+rVV10's median error is 26% (0.53 eV; always guessing the measured median gives 15%), and it binds too strongly in 21. That misses our mark of 10%.", "A harder search from other starts, begun on another potential, was made for 24 random cases of this sort. It changed none of 31 barriers by over 0.03 eV, and 2 more had a value in only one of the searches. Rearranged structures are only met by chance, and it met one over 0.1 eV below the usual search's lowest in 1 of those cases. In one its lowest site was 1.6 eV (20%) higher.", "In 15 random cases on flat metals, two more layers with a finer k-mesh and more vacuum changed barriers by a mean of 0.01 eV (2% of their mean size) and at most 0.03 eV, and adsorption energies by a mean of 0.04 eV (1% or less of their mean size) and at most 0.14 eV. In 1 case the larger cell gave no barrier. In one more the two cells' lowest sites were unlike structures, 2.8 eV apart.", "In 11 random cases on flat metals, a wider cell changed barriers by a mean of 0.01 eV (3% of their mean size) and at most 0.07 eV, and adsorption energies by a mean of 0.04 eV (1% of their mean size) and at most 0.11 eV. In one more the two cells' lowest sites were unlike structures, 1.1 eV apart."], "meanings": "An adsorption energy is from the clean slab and the free atom, and is negative where the atom binds. A barrier for hopping is the highest saddle on the lowest route that was found from the adatom's lowest site to a copy of it, less that site's energy. A structure counts as rearranged, and not as a site, if an atom of the slab has left its place, or if the adatom lies over 2 Å below where it would touch the slab from above (by covalent radii). In an exchange the adatom takes a surface atom's place, and that atom becomes the adatom. Its barrier also counts from the lowest site.", "doubts": ["Some of these results are doubtful; see the notes after them."], "energies_eV": {"barrier for hopping, in the easiest direction": {"PBEsol": 0.581, "r²SCAN+rVV10": 0.611, "RPBE": 0.551}, "barrier for hopping, in any other direction": {"PBEsol": 1.384, "r²SCAN+rVV10": 1.377, "RPBE": 1.108}, "barrier for exchange with a surface atom": {"PBEsol": 1.914, "r²SCAN+rVV10": 1.771, "RPBE": 1.693}, "adsorption energy": {"PBEsol": -7.602, "r²SCAN+rVV10": -6.755, "RPBE": -5.998}}, "agreement_between_methods": ["The barrier for hopping spans 0.060 eV among these 3 methods, or 10% of their mean size.", "The adsorption energy spans 1.604 eV among these 3 methods, or 24% of their mean size.", "Of the easiest hop and exchange, the easiest hop is lower in PBEsol, r²SCAN+rVV10 and RPBE.", "They agree on the sign of each energy that more than one of them gives."], "rates_per_second": {"about": "At 25, 100, 250 and 400 °C, for crossing one copy of that saddle from the site that its barrier counts from, by transition-state theory with no tunnelling or recrossing. Every method takes PBEsol's prefactors, which treat the adatom alone, on a held slab, as a quantum harmonic oscillator. The prefactors haven't been checked against measurements, and an error of 0.1 eV in a barrier changes a rate 49-fold at 25 °C and 5.6-fold at 400 °C.", "hopping, in the easiest direction": {"prefactor": "8.8e12, 8.7e12, 8.7e12, 8.7e12 (from vibrations of 2.0, 2.8 and 5.0 THz at the site, and 0.6 and 5.3 THz across the saddle)", "PBEsol": "1.3e3, 1.2e5, 2.2e7, 3.9e8", "r²SCAN+rVV10": "4.1e2, 4.9e4, 1.1e7, 2.3e8", "RPBE": "4.3e3, 3.2e5, 4.3e7, 6.5e8", "fastest_over_slowest": "10, 6.5, 3.8, 2.8"}, "hopping, in any other direction": {"prefactor": "1.6e12, 1.6e12, 1.6e12, 1.6e12 (from vibrations of 2.0, 2.8 and 5.0 THz at the site, and 3.4 and 5.2 THz across the saddle)", "PBEsol": "6.3e-12, 3.2e-7, 7.2e-2, 6.8e1", "r²SCAN+rVV10": "8.2e-12, 3.9e-7, 8.4e-2, 7.6e1", "RPBE": "2.9e-7, 1.7e-3, 3.3e1, 7.9e3", "fastest_over_slowest": "4.6e4, 5.3e3, 4.6e2, 1.2e2"}, "exchange with a surface atom": {"prefactor": "8.8e12, 8.7e12, 8.7e12, 8.7e12 (assumed to be that for hopping in the easiest direction, so these rates may be tenfold off or more)", "PBEsol": "3.9e-20, 1.2e-13, 3.2e-6, 4.1e-2", "r²SCAN+rVV10": "1.0e-17, 1.1e-11, 7.6e-5, 4.8e-1", "RPBE": "2.1e-16, 1.2e-10, 4.3e-4, 1.8e0", "fastest_over_slowest": "5.4e3, 9.7e2, 1.3e2, 45"}}, "routes_in_PBEsol": {"barrier for hopping, in the easiest direction": "The route runs along the close-packed rows. On the corrected potential the route has 1 move, of 2.7 Å, and advances by (-2.7, 0.0) Å.", "barrier for hopping, in any other direction": "The route runs across the close-packed rows. On the corrected potential the route has 1 move, of 4.2 Å, and advances by (0.0, 4.2) Å.", "barrier for exchange with a surface atom": "On the corrected potential the Ru atom that is pushed out ends 4.3 Å from where the adatom was, across the close-packed rows."}, "sites_and_saddles_in_PBEsol": {"lowest site": {"place": "a long bridge, in the trough", "nearest_neighbours_A": "4 Ru at 2.53", "height_over_the_clean_slab's_outermost_atom_A": 1.46, "most_displaced_atom_of_the_slab": "Ru, by 0.05 Å", "adatom's_Bader_charge_e": -0.32, "adatom's_Hirshfeld_moment_muB": 0.0, "change_in_the_work_function_eV": -0.16, "atoms_around_the_adatom_A": "Ir 0.00 0.00 0.00; Ru 0.00 -2.10 -1.41; Ru 0.00 2.10 -1.41; Ru 1.36 0.00 -2.13; Ru -1.36 0.00 -2.13; Ru 2.70 -2.13 -1.43; Ru 2.70 2.13 -1.43; Ru -2.70 -2.13 -1.43; Ru -2.70 2.13 -1.43"}, "saddle of the hop in the easiest direction": {"energy_over_the_lowest_site_eV": 0.581, "place": "a hollow of the trough", "nearest_neighbours_A": "1 Ru at 2.33, 2 Ru at 2.78", "height_over_the_clean_slab's_outermost_atom_A": 1.46, "most_displaced_atom_of_the_slab": "Ru, by 0.21 Å", "adatom's_Bader_charge_e": -0.34, "adatom's_Hirshfeld_moment_muB": 0.0, "change_in_the_work_function_eV": -0.04, "adatom's_rough_share_of_the_motion_along_the_path": 0.97, "atoms_around_the_adatom_A": "Ir 0.00 0.00 0.00; Ru 0.00 0.03 -2.33; Ru 1.29 -2.03 -1.39; Ru -1.30 -2.03 -1.39; Ru 1.30 2.08 -1.39; Ru -1.30 2.08 -1.39; Ru 2.72 0.03 -2.10; Ru -2.72 0.03 -2.10"}, "saddle of the hop in another direction": {"energy_over_the_lowest_site_eV": 1.384, "place": "a short bridge, on a row", "nearest_neighbours_A": "2 Ru at 2.31", "height_over_the_clean_slab's_outermost_atom_A": 1.89, "most_displaced_atom_of_the_slab": "Ru, by 0.21 Å", "adatom's_Bader_charge_e": -0.28, "adatom's_Hirshfeld_moment_muB": 0.0, "change_in_the_work_function_eV": -0.23, "adatom's_rough_share_of_the_motion_along_the_path": 0.96, "atoms_around_the_adatom_A": "Ir 0.00 0.00 0.00; Ru -1.50 0.00 -1.75; Ru 1.50 0.00 -1.75; Ru 0.00 -2.06 -2.53; Ru 0.00 2.06 -2.53; Ru 0.00 0.00 -4.13"}, "saddle of the exchange": {"energy_over_the_lowest_site_eV": 1.914, "nearest_neighbours_A": "2 Ru at 2.40, 1 Ru at 2.41", "height_over_the_clean_slab's_outermost_atom_A": 1.14, "most_displaced_atom_of_the_slab": "Ru, by 1.25 Å, with its neighbours 2 Ru at 2.35, 1 Ir at 2.40 Å", "adatom's_Bader_charge_e": -0.36, "adatom's_Hirshfeld_moment_muB": 0.0, "change_in_the_work_function_eV": -0.05, "adatom's_rough_share_of_the_motion_along_the_path": 0.27, "atoms_around_the_adatom_A": "Ir 0.00 0.00 0.00; Ru 0.00 -2.37 -0.35; Ru 1.38 0.75 -1.82; Ru -1.38 0.75 -1.82; Ru 0.00 2.86 -1.07; Ru 2.64 -1.38 -1.05; Ru -2.65 -1.38 -1.05; Ru 1.35 -1.39 -3.34; Ru -1.35 -1.39 -3.34; Ru 2.71 2.86 -1.13; Ru -2.71 2.86 -1.13; Ru 0.00 0.70 -4.12"}, "end of the exchange": {"nearest_neighbours_A": "1 Ru at 2.53, 2 Ru at 2.61, 2 Ru at 2.63, 2 Ru at 2.65, 2 Ru at 2.70", "height_over_the_clean_slab's_outermost_atom_A": 0.06, "most_displaced_atom_of_the_slab": "Ru, by 2.59 Å, with its neighbours 1 Ru at 2.48, 2 Ru at 2.49, 1 Ir at 2.53 Å", "place": "in the place of the atom that it pushed out", "adatom's_Bader_charge_e": -0.42, "adatom's_Hirshfeld_moment_muB": 0.0, "change_in_the_work_function_eV": -0.29, "atoms_around_the_adatom_A": "Ir 0.00 0.00 0.00; Ru 0.00 -2.13 1.37; Ru 1.36 -2.11 -0.72; Ru -1.36 -2.11 -0.72; Ru -1.34 2.15 -0.71; Ru 1.34 2.15 -0.71; Ru -1.36 0.01 -2.28; Ru 1.36 0.01 -2.28; Ru 2.70 0.03 -0.03; Ru -2.70 0.03 -0.03; Ru 0.00 -2.10 -3.05; Ru 0.00 2.14 -3.03; Ru 0.00 -4.19 -0.02"}}, "clean_surface": {"work_function_eV": {"PBEsol": 4.86, "r²SCAN+rVV10": 4.87, "RPBE": 4.57}, "top_layer's_d_band_centre_from_the_Fermi_level_eV": {"PBEsol": {"Ru": -1.56}}, "largest_Hirshfeld_moment_of_an_atom_muB": {"PBEsol": 0.0, "r²SCAN+rVV10": 0.99, "RPBE": 0.15}}, "free_atom": {"moment_muB": {"PBEsol": 3.0, "r²SCAN+rVV10": 3.0, "RPBE": 3.0}}, "notes_on_the_results": {"doubts": ["For the clean slab, the program warned in RPBE that it couldn't confirm the electronic state as the lowest.", "The clean slab is magnetic in r²SCAN+rVV10 (up to 0.99 μB on an atom) and RPBE (up to 0.15 μB on an atom), but not in PBEsol. That magnetism may be an error of the functional, which its values then carry."]}, "run_times": ["r²SCAN+rVV10 relaxation of a bulk metal in the DFT code (2 atoms): 12 s on 8 vCPUs (AMD EPYC).", "r²SCAN+rVV10 relaxation of a clean slab (64 atoms): 2,455 s on 16 vCPUs (AMD EPYC).", "PBEsol relaxation of a bulk metal in the DFT code (2 atoms): 8 s on 8 vCPUs (AMD EPYC).", "PBEsol relaxation of a clean slab, 2 runs (64 atoms): 76 to 280 s each on 16 vCPUs (AMD EPYC).", "search for sites and paths on the learned potential PET-MAD-S v1.6.0 (65 atoms): 135 s on 8 vCPUs (Intel Xeon).", "PBEsol single points that steer the search in the DFT code, 4 runs (65 atoms): 73 to 355 s each on 16 vCPUs (AMD EPYC, Intel Xeon).", "search for sites and paths on the learned potential PET-MAD-S v1.6.0, corrected to the DFT points so far, 2 runs (65 atoms): 249 to 254 s each on 8 vCPUs (AMD EPYC).", "PBEsol points that settle a minimum, and its search for lower states, in the DFT code, 2 runs (65 atoms): 410 to 444 s each on 16 vCPUs (AMD EPYC, Intel Xeon).", "PBEsol points that settle a saddle, and its search for lower states, in the DFT code, 3 runs (65 atoms): 364 to 629 s each on 16 vCPUs (AMD EPYC, Intel Xeon).", "PBEsol single point of a clean slab, with the search for lower states, in the DFT code (64 atoms): 304 s on 16 vCPUs (AMD EPYC).", "PBEsol states of a free atom in the DFT code (1 atoms): 30 s on 8 vCPUs (AMD EPYC).", "PBEsol single points for the adatom's vibrations in the DFT code, 3 runs (65 atoms): 200 to 384 s each on 16 vCPUs (AMD EPYC, Intel Xeon).", "r²SCAN+rVV10 single point of a clean slab, with the search for lower states, in the DFT code (64 atoms): 1,655 s on 16 vCPUs (AMD EPYC 9755).", "r²SCAN+rVV10 states of a free atom in the DFT code (1 atoms): 242 s on 8 vCPUs (AMD EPYC).", "r²SCAN+rVV10 points that settle a minimum, and its search for lower states, in the DFT code (65 atoms): 1,869 s on 16 vCPUs (Intel Xeon).", "r²SCAN+rVV10 points that settle a saddle, and its search for lower states, in the DFT code, 3 runs (65 atoms): 1,445 to 2,488 s each on 16 vCPUs (AMD EPYC, Intel Xeon 6975P-C).", "RPBE relaxation of a bulk metal in the DFT code (2 atoms): 8 s on 8 vCPUs (AMD EPYC).", "RPBE relaxation of a clean slab, 2 runs (64 atoms): 275 to 700 s each on 16 vCPUs (AMD EPYC).", "RPBE single point of a clean slab, with the search for lower states, in the DFT code (64 atoms): 971 s on 16 vCPUs (AMD EPYC).", "RPBE states of a free atom in the DFT code (1 atoms): 49 s on 8 vCPUs (AMD EPYC).", "RPBE points that settle a minimum, and its search for lower states, in the DFT code (65 atoms): 667 s on 16 vCPUs (AMD EPYC).", "RPBE points that settle a saddle, and its search for lower states, in the DFT code, 3 runs (65 atoms): 1,141 to 2,186 s each on 16 vCPUs (AMD EPYC, Intel Xeon)."]}